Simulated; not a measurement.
{"formula": "Sc6SnAs2S3", "space_group": "C2/m", "property": "relaxed structure and formation energy", "method": {"name": "r²SCAN", "program": "dft", "known_error": "On compounds other than oxides and halides in our tests, it missed measured formation enthalpies by 0.06 eV per atom and volumes by 1.6% on average. Its competing phases and elements may have used any of our builds. Put on one zero, their energies agreed within 0.13 meV per atom in nine of ten, but about one magnetic run in fifty ended in another state."}, "notes": ["A learned potential took the relaxation's first steps, and DFT finished it. No distortion of lower symmetry was looked for, except any that an order of spins or orbitals brings, so the crystal may be unstable against one.", "The values with spin–orbit coupling rest on a further run, with no atom moved. All the others leave it out.", "The hull is built from a list of measured and predicted phases of these elements, in the same method. Most of those were relaxed by a learned potential and then loosely by DFT, which in a few left the potential's cell as it was.", "In our tests the cohesive energies of 22 transition metals missed by 0.4 eV per atom on average, and a compound carries its elements' errors in proportion.", "The states at the Fermi level are averaged over about 0.1 eV.", "A label such as Sc1 counts that element's sites, in the structure's order.", "Our list of phases has no other structure of this formula, so none was compared."], "values": {"formation_energy_eV_per_atom": -1.671, "energy_above_hull_meV_per_atom": 63, "cohesive_energy_eV_per_atom": 5.17, "band_gap_eV": 0.0, "states_at_fermi_level_per_eV_per_atom": 0.37, "unenhanced_sommerfeld_coefficient_mJ_per_K2_per_mol_of_atoms": 0.87, "density_g_per_cm3": 4.4, "volume_Å3_per_atom": 19.93, "magnetic_order": "none", "formation_energy_with_spin_orbit_eV_per_atom": -1.672, "band_gap_with_spin_orbit_eV": 0.0, "states_at_fermi_level_with_spin_orbit_per_eV_per_atom": 0.37, "dimensions_of_bonding": 3, "is_polar": false, "nearest_neighbours_Å": {"Sc–S": 2.61, "Sc–As": 2.68, "Sc–Sn": 2.81}, "neighbours": {"Sc1": "3 As (1 at 2.68 and 2 at 2.70 Å) and 3 S (2 at 2.71 and 1 at 2.76 Å) [ScAs₃S₃ octahedron]", "Sc2": "3 S (1 at 2.61 and 2 at 2.73 Å), 2 As at 2.71 Å and 1 Sn at 2.81 Å", "Sc3": "3 S (2 at 2.61 and 1 at 2.71 Å), 1 As at 2.73 Å, 2 Sn at 2.81 Å and 1 Sc at 3.58 Å [ScS₃As, with angles of 92, 93 and 175°]", "Sn": "6 Sc at 2.81 Å [octahedron, angles 85 to 95°]", "As": "6 Sc at 2.68 to 2.73 Å", "S1": "6 Sc (4 at 2.61 and 2 at 2.76 Å)", "S2": "6 Sc (1 at 2.61, 3 at 2.71 and 2 at 2.73 Å)"}, "shortest_distances_of_other_pairs_Å": {"Sn–Sn": 3.8}, "lowest_mixture_of_other_formulas": [{"formula": "Sc3As2S", "space_group": "Immm", "share_of_atoms": 0.5, "formation_energy_eV_per_atom": -1.797, "structure_is_from": "OQMD"}, {"formula": "Sc5S6", "space_group": "C2/m", "share_of_atoms": 0.257, "formation_energy_eV_per_atom": -2.213, "structure_is_from": "Alexandria"}, {"formula": "Sc5Sn3S", "space_group": "P6_3/mcm", "share_of_atoms": 0.24, "formation_energy_eV_per_atom": -1.115, "structure_is_by_analogy": true}, {"formula": "Sn", "share_of_atoms": 0.003}], "energy_above_that_mixture_meV_per_atom": 63}, "structure": {"cell": {"a": 16.765, "b": 3.802, "c": 7.722, "beta": 103.6}, "sites": [["Sc", "4i", 0.1692, 0, 0.5825], ["Sc", "4i", 0.1726, 0, 0.0865], ["Sc", "4i", 0.499, 0, 0.2677], ["Sn", "2a", 0, 0, 0], ["As", "4i", 0.3335, 0, 0.6667], ["S", "2c", 0, 0, 0.5], ["S", "4i", 0.333, 0, 0.1693]], "relaxed_in": "r²SCAN", "before_relaxation": {"source": "a calculated one from the Alexandria database", "space_group": "C2/m", "cell": {"a": 16.81, "b": 3.789, "c": 7.761, "beta": 103.86}, "sites": [["Sc", "4i", 0.1691, 0, 0.583], ["Sc", "4i", 0.1741, 0, 0.0853], ["Sc", "4i", 0.4982, 0, 0.272], ["Sn", "2a", 0, 0, 0], ["As", "4i", 0.3342, 0, 0.6683], ["S", "2c", 0, 0, 0.5], ["S", "4i", 0.3335, 0, 0.1697]]}}, "notes_on_the_results": {"notes": ["Through its 3 As and 3 S, Sc1 shares edges with 12 Sc, and corners with 6 Sc (Sc–As/S–Sc 177 to 180°). Through its 2 As and 3 S, Sc2 shares edges with 8 Sc, and corners with 9 Sc (Sc–S/As–Sc 94 to 178°). Through its 1 As and 3 S, Sc3 shares edges with 5 Sc, and corners with 10 Sc (Sc–S/As–Sc 93 to 180°). That count leaves out Sn.", "The formation energy is relative to hcp Sc (ferromagnetic in r²SCAN, unlike the real metal; the moments lower that metal by about 40 meV per Sc atom), grey Sn, black As (not its usual form) and orthorhombic S₈.", "No lower state came from starting with parallel spins."]}, "run_times": {"relaxation_and_ground_state": ["The learned potential PET-MAD, first guess at the structure, which DFT may not use (12 atoms): 9 s on 4 vCPUs (AMD EPYC).", "r²SCAN single point, 2 runs (12 atoms): 12 s (135 k-points, light settings) and 14 s (36 k-points, spin-polarised) on 4 vCPUs (AMD EPYC).", "r²SCAN single point, 3 runs (12 atoms): from 9 s (135 k-points, spin-polarised, light settings) to 16 s (450 k-points) on 16 vCPUs (AMD EPYC), summing to 35 s.", "r²SCAN relaxation (12 atoms, 160 k-points, 4 steps): 14 s on 16 vCPUs (AMD EPYC).", "r²SCAN single point with band energies (12 atoms, 200 k-points, bands at 282 k-points): 15 s on 16 vCPUs (AMD EPYC).", "r²SCAN single point with density of states (12 atoms, 96 k-points, 768-point k-mesh for the density of states): 17 s on 16 vCPUs (AMD EPYC).", "r²SCAN+SOC single point with density of states (12 atoms, 96 k-points, 768-point k-mesh for the density of states): 54 s on 16 vCPUs (AMD EPYC).", "Together these used 38 vCPU-minutes."]}}